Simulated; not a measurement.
{"material": "monolayer SnSe on Ag(100)", "family": "contacts to monolayer semiconductors", "design": {"channel": "SnSe", "contact": "Ag", "face": "(100)"}, "system": "monolayer SnSe on Ag(100)", "channel": "SnSe", "contact": "Ag", "contact_structure": "fcc", "contact_face": "(100)", "method": "One unstrained sheet on a slab of the contact, relaxed in r²SCAN+rVV10 by our DFT code, with 0.1 eV of Gaussian smearing, from a structure that the learned potential PET-MAD had chosen and relaxed. The free sheet's HSE06 band edges, with spin–orbit shifts from r²SCAN in VASP, are placed by the electrostatic potential at the sheet's innermost atoms. The values are the cells' weighted mean.", "check_against_measurements": {"summary": "Against published spectra of 18 monolayers on clean conductors (such as those of Bruix et al.), hole barriers were 0.20 eV off (root mean square, and 0.64 at worst), and the change from one channel to another 0.13 eV off, while three monolayer transistors' electron barriers (Xing et al. and Liu et al.) were 0.16 to 0.63 eV under the calculated ones. The change from one contact to another is much less sure: in those spectra it was 0.23 eV off, no better than predicting no change (0.20), and in devices, mostly of thicker flakes that were calculated as one sheet, it was 0.34 eV off against 0.42, a gain that rests on one laboratory's series, with only 5 of 14 large calculated changes measured at half their size or more. One more measured contact gave no result, as its relaxation didn't settle. A later comparison, with one spectrum each of MoSSe, WSSe, PtTe₂, phosphorene, arsenene and PbI₂ (such as that of Sakano et al.), was worse: their hole barriers were 0.38 eV off (0.73 for phosphorene), and a change of channel 0.41 eV, against 0.73 for predicting none. Beyond those, only the dichalcogenides of Mo and W, PtSe₂, InSe and GaSe were compared. The other properties, the metallic compounds and most of the other contacts weren't.", "properties": {"electron barrier": {"bar": "missed, with an error of 0.23 eV in a change of contact in spectra, against 0.20 for predicting no change, though it met the bar in devices and, over all the spectra, for a change of channel", "least_change_taken_as_resolved": "0.45 eV"}, "hole barrier": {"bar": "missed, with an error of 0.23 eV in a change of contact in spectra, against 0.20 for predicting no change, though it met the bar in devices and, over all the spectra, for a change of channel", "least_change_taken_as_resolved": "0.45 eV"}}, "failed": {"a barrier's change between two contacts, against spectra": "an error in a change of 0.23 eV, against a bar of 0.40 and 0.20 for predicting no change, though it beat that against devices"}}, "limits": "This is an ideal, clean and static contact to an undoped sheet, unlike a metal that is evaporated straight onto one. The free sheet's edges are moved rigidly, which leaves out the contact's screening of the gap and the mixing of their states. Barriers read from transistors can be far lower. Only pure Fe, Co and Ni have spin, and no charge density wave is looked for, though a contact's free top layer can relax into one. The sheet can shift one thin slab's work function by up to about 0.3 eV.", "caution": "Some of these results are doubtful; see the notes after them.", "definitions": "The electron barrier is the sheet's conduction edge less the Fermi level, and the hole barrier the Fermi level less its valence edge. The spacing is between the two facing planes of atoms. The work of separation parts the two without letting either relax.", "free_sheet": {"structure": "puckered", "lattice_A": [4.163, 4.5], "ionisation_energy_eV": 4.752, "electron_affinity_eV": 3.206}, "values": {"electron_barrier_eV": 0.58, "hole_barrier_eV": 0.965, "work_function_of_slab_underside_eV": 4.284, "vacuum_level_change_on_adding_sheet_eV": -0.266, "rigid_work_of_separation_J_per_m2": 0.891, "spacing_between_outer_planes_A": 2.636}, "cells": [{"contact_thickness": "5 planes", "contact_strains": [0.0408, -0.0371], "area_A2": 74.94, "weight": 0.5, "values": {"electron_barrier_eV": 0.566, "hole_barrier_eV": 0.979, "work_function_of_slab_underside_eV": 4.264, "vacuum_level_change_on_adding_sheet_eV": -0.264, "rigid_work_of_separation_J_per_m2": 0.885, "spacing_between_outer_planes_A": 2.638}, "largest_force_eV_per_A": 0.022, "structure_from_learned_potential": {"cell_A": [[8.326, 0.0, 0.0], [0.0, 9.0, 0.0], [0.0, 0.0, 27.857]], "symbols": ["Sn", "Sn", "Se", "Se", "Sn", "Sn", "Se", "Se", "Sn", "Sn", "Se", "Se", "Sn", "Sn", "Se", "Se", "Ag", "Ag", "Ag", "Ag", "Ag", "Ag", "Ag", "Ag", "Ag", "Ag", "Ag", "Ag", "Ag", "Ag", "Ag", "Ag", "Ag", "Ag", "Ag", "Ag", "Ag", "Ag", "Ag", "Ag", "Ag", "Ag", "Ag", "Ag", "Ag", "Ag", "Ag", "Ag", "Ag", "Ag", "Ag", "Ag", "Ag", "Ag", "Ag", "Ag", "Ag", "Ag", "Ag", "Ag", "Ag"], "positions_A": [[8.324, 9.105, 17.876], [10.414, 11.451, 20.758], [8.326, 9.567, 20.542], [10.389, 11.802, 18.005], [8.324, 13.698, 17.794], [10.426, 15.87, 20.858], [8.325, 14.044, 20.54], [10.422, 16.248, 18.138], [12.488, 9.111, 17.815], [14.555, 11.452, 20.757], [12.488, 9.584, 20.513], [14.584, 11.798, 18.004], [12.489, 13.685, 17.735], [14.546, 15.871, 20.856], [12.489, 14.019, 20.534], [14.552, 16.25, 18.136], [5.548, 6.016, 15.273], [5.556, 2.997, 15.225], [5.546, 0.009, 15.205], [2.78, 6.015, 15.273], [2.773, 2.994, 15.225], [2.782, 0.008, 15.205], [0.0, 5.978, 15.218], [0.001, 2.983, 15.19], [0.0, 0.012, 15.137], [6.939, 7.5, 13.178], [6.939, 4.5, 13.178], [6.939, 1.5, 13.178], [4.163, 7.5, 13.178], [4.163, 4.5, 13.178], [4.163, 1.5, 13.178], [1.388, 7.5, 13.178], [1.388, 4.5, 13.178], [1.388, 1.5, 13.178], [0.0, 0.0, 11.099], [0.0, 6.0, 11.099], [0.0, 3.0, 11.099], [5.551, 0.0, 11.099], [5.551, 6.0, 11.099], [5.551, 3.0, 11.099], [2.775, 0.0, 11.099], [2.775, 6.0, 11.099], [2.775, 3.0, 11.099], [1.388, 1.5, 9.021], [1.388, 7.5, 9.021], [1.388, 4.5, 9.021], [6.939, 1.5, 9.021], [6.939, 7.5, 9.021], [6.939, 4.5, 9.021], [4.163, 1.5, 9.021], [4.163, 7.5, 9.021], [4.163, 4.5, 9.021], [2.775, 3.0, 7.0], [2.775, 0.0, 7.0], [2.775, 6.0, 7.0], [0.0, 3.0, 7.0], [0.0, 0.0, 7.0], [0.0, 6.0, 7.0], [5.551, 3.0, 7.0], [5.551, 0.0, 7.0], [5.551, 6.0, 7.0]]}, "structure_after_dft": {"cell_A": [[8.326, 0.0, 0.0], [0.0, 9.0, 0.0], [0.0, 0.0, 27.857]], "symbols": ["Sn", "Sn", "Se", "Se", "Sn", "Sn", "Se", "Se", "Sn", "Sn", "Se", "Se", "Sn", "Sn", "Se", "Se", "Ag", "Ag", "Ag", "Ag", "Ag", "Ag", "Ag", "Ag", "Ag", "Ag", "Ag", "Ag", "Ag", "Ag", "Ag", "Ag", "Ag", "Ag", "Ag", "Ag", "Ag", "Ag", "Ag", "Ag", "Ag", "Ag", "Ag", "Ag", "Ag", "Ag", "Ag", "Ag", "Ag", "Ag", "Ag", "Ag", "Ag", "Ag", "Ag", "Ag", "Ag", "Ag", "Ag", "Ag", "Ag"], "positions_A": [[8.327, 9.171, 17.88], [10.417, 11.432, 20.769], [8.323, 9.568, 20.58], [10.41, 11.775, 18.011], [8.326, 13.679, 17.804], [10.415, 15.887, 20.803], [8.325, 14.035, 20.545], [10.416, 16.267, 18.088], [12.49, 9.172, 17.837], [14.558, 11.431, 20.769], [12.487, 9.567, 20.578], [14.566, 11.777, 18.01], [12.488, 13.704, 17.767], [14.561, 15.888, 20.802], [12.488, 14.034, 20.553], [14.563, 16.266, 18.087], [5.548, 6.021, 15.227], [5.557, 2.998, 15.196], [5.545, -0.011, 15.173], [2.779, 6.021, 15.228], [2.768, 2.998, 15.196], [2.781, -0.01, 15.173], [0.0, 5.981, 15.193], [-0.001, 2.996, 15.158], [-0.0, 0.001, 15.114], [6.939, 7.5, 13.159], [6.939, 4.5, 13.159], [6.939, 1.5, 13.159], [4.163, 7.5, 13.159], [4.163, 4.5, 13.159], [4.163, 1.5, 13.159], [1.388, 7.5, 13.159], [1.388, 4.5, 13.159], [1.388, 1.5, 13.159], [0.0, 0.0, 11.1], [0.0, 6.0, 11.1], [0.0, 3.0, 11.1], [5.551, 0.0, 11.1], [5.551, 6.0, 11.1], [5.551, 3.0, 11.1], [2.775, 0.0, 11.1], [2.775, 6.0, 11.1], [2.775, 3.0, 11.1], [1.388, 1.5, 9.042], [1.388, 7.5, 9.042], [1.388, 4.5, 9.042], [6.939, 1.5, 9.042], [6.939, 7.5, 9.042], [6.939, 4.5, 9.042], [4.163, 1.5, 9.042], [4.163, 7.5, 9.042], [4.163, 4.5, 9.042], [2.775, 3.0, 7.033], [2.775, 0.0, 7.033], [2.775, 6.0, 7.033], [0.0, 3.0, 7.033], [0.0, 0.0, 7.033], [0.0, 6.0, 7.033], [5.551, 3.0, 7.033], [5.551, 0.0, 7.033], [5.551, 6.0, 7.033]]}}, {"contact_thickness": "6 planes", "contact_strains": [0.0408, -0.0371], "area_A2": 74.94, "weight": 0.5, "values": {"electron_barrier_eV": 0.593, "hole_barrier_eV": 0.952, "work_function_of_slab_underside_eV": 4.304, "vacuum_level_change_on_adding_sheet_eV": -0.267, "rigid_work_of_separation_J_per_m2": 0.896, "spacing_between_outer_planes_A": 2.633}, "largest_force_eV_per_A": 0.036, "structure_from_learned_potential": {"cell_A": [[8.326, 0.0, 0.0], [0.0, 9.0, 0.0], [0.0, 0.0, 29.938]], "symbols": ["Sn", "Sn", "Se", "Se", "Sn", "Sn", "Se", "Se", "Sn", "Sn", "Se", "Se", "Sn", "Sn", "Se", "Se", "Ag", "Ag", "Ag", "Ag", "Ag", "Ag", "Ag", "Ag", "Ag", "Ag", "Ag", "Ag", "Ag", "Ag", "Ag", "Ag", "Ag", "Ag", "Ag", "Ag", "Ag", "Ag", "Ag", "Ag", "Ag", "Ag", "Ag", "Ag", "Ag", "Ag", "Ag", "Ag", "Ag", "Ag", "Ag", "Ag", "Ag", "Ag", "Ag", "Ag", "Ag", "Ag", "Ag", "Ag", "Ag", "Ag", "Ag", "Ag", "Ag", "Ag", "Ag", "Ag", "Ag", "Ag"], "positions_A": [[6.909, 7.719, 19.817], [8.968, 9.907, 22.926], [6.909, 8.052, 22.612], [8.974, 10.279, 20.206], [6.908, 12.142, 19.886], [8.974, 14.487, 22.834], [6.91, 12.622, 22.587], [9.002, 14.836, 20.079], [11.072, 7.728, 19.868], [13.171, 9.904, 22.938], [11.072, 8.079, 22.613], [13.169, 10.282, 20.221], [11.073, 12.137, 19.952], [13.162, 14.486, 22.831], [11.071, 12.603, 22.616], [13.138, 14.834, 20.078], [5.548, 5.993, 17.302], [5.556, 3.006, 17.272], [5.555, 0.012, 17.342], [2.777, 5.99, 17.261], [2.774, 3.017, 17.211], [2.775, -0.016, 17.286], [0.004, 5.996, 17.298], [-0.006, 3.01, 17.278], [-0.004, 0.015, 17.344], [6.939, 7.5, 15.25], [6.939, 4.5, 15.25], [6.939, 1.5, 15.25], [4.163, 7.5, 15.25], [4.163, 4.5, 15.25], [4.163, 1.5, 15.25], [1.388, 7.5, 15.25], [1.388, 4.5, 15.25], [1.388, 1.5, 15.25], [0.0, 0.0, 13.174], [0.0, 6.0, 13.174], [0.0, 3.0, 13.174], [5.551, 0.0, 13.174], [5.551, 6.0, 13.174], [5.551, 3.0, 13.174], [2.775, 0.0, 13.174], [2.775, 6.0, 13.174], [2.775, 3.0, 13.174], [1.388, 1.5, 11.101], [1.388, 7.5, 11.101], [1.388, 4.5, 11.101], [6.939, 1.5, 11.101], [6.939, 7.5, 11.101], [6.939, 4.5, 11.101], [4.163, 1.5, 11.101], [4.163, 7.5, 11.101], [4.163, 4.5, 11.101], [2.775, 3.0, 9.023], [2.775, 0.0, 9.023], [2.775, 6.0, 9.023], [0.0, 3.0, 9.023], [0.0, 0.0, 9.023], [0.0, 6.0, 9.023], [5.551, 3.0, 9.023], [5.551, 0.0, 9.023], [5.551, 6.0, 9.023], [4.163, 4.5, 7.0], [4.163, 1.5, 7.0], [4.163, 7.5, 7.0], [1.388, 4.5, 7.0], [1.388, 1.5, 7.0], [1.388, 7.5, 7.0], [6.939, 4.5, 7.0], [6.939, 1.5, 7.0], [6.939, 7.5, 7.0]]}, "structure_after_dft": {"cell_A": [[8.326, 0.0, 0.0], [0.0, 9.0, 0.0], [0.0, 0.0, 29.938]], "symbols": ["Sn", "Sn", "Se", "Se", "Sn", "Sn", "Se", "Se", "Sn", "Sn", "Se", "Se", "Sn", "Sn", "Se", "Se", "Ag", "Ag", "Ag", "Ag", "Ag", "Ag", "Ag", "Ag", "Ag", "Ag", "Ag", "Ag", "Ag", "Ag", "Ag", "Ag", "Ag", "Ag", "Ag", "Ag", "Ag", "Ag", "Ag", "Ag", "Ag", "Ag", "Ag", "Ag", "Ag", "Ag", "Ag", "Ag", "Ag", "Ag", "Ag", "Ag", "Ag", "Ag", "Ag", "Ag", "Ag", "Ag", "Ag", "Ag", "Ag", "Ag", "Ag", "Ag", "Ag", "Ag", "Ag", "Ag", "Ag", "Ag"], "positions_A": [[6.908, 7.755, 19.79], [8.98, 9.915, 22.853], [6.907, 8.07, 22.578], [8.98, 10.298, 20.145], [6.909, 12.185, 19.851], [8.975, 14.474, 22.778], [6.908, 12.611, 22.574], [8.983, 14.833, 20.024], [11.073, 7.727, 19.815], [13.161, 9.914, 22.858], [11.071, 8.072, 22.555], [13.163, 10.299, 20.152], [11.073, 12.174, 19.897], [13.165, 14.473, 22.777], [11.069, 12.616, 22.572], [13.16, 14.83, 20.025], [5.542, 5.992, 17.219], [5.556, 2.992, 17.196], [5.556, 0.013, 17.237], [2.774, 5.993, 17.18], [2.775, 3.008, 17.148], [2.775, -0.018, 17.214], [0.005, 5.991, 17.22], [-0.007, 2.991, 17.197], [-0.005, 0.015, 17.236], [6.939, 7.5, 15.2], [6.939, 4.5, 15.2], [6.939, 1.5, 15.2], [4.163, 7.5, 15.2], [4.163, 4.5, 15.2], [4.163, 1.5, 15.2], [1.388, 7.5, 15.2], [1.388, 4.5, 15.2], [1.388, 1.5, 15.2], [0.0, 0.0, 13.169], [0.0, 6.0, 13.169], [0.0, 3.0, 13.169], [5.551, 0.0, 13.169], [5.551, 6.0, 13.169], [5.551, 3.0, 13.169], [2.775, 0.0, 13.169], [2.775, 6.0, 13.169], [2.775, 3.0, 13.169], [1.388, 1.5, 11.135], [1.388, 7.5, 11.135], [1.388, 4.5, 11.135], [6.939, 1.5, 11.135], [6.939, 7.5, 11.135], [6.939, 4.5, 11.135], [4.163, 1.5, 11.135], [4.163, 7.5, 11.135], [4.163, 4.5, 11.135], [2.775, 3.0, 9.106], [2.775, 0.0, 9.106], [2.775, 6.0, 9.106], [0.0, 3.0, 9.106], [0.0, 0.0, 9.106], [0.0, 6.0, 9.106], [5.551, 3.0, 9.106], [5.551, 0.0, 9.106], [5.551, 6.0, 9.106], [4.163, 4.5, 7.112], [4.163, 1.5, 7.112], [4.163, 7.5, 7.112], [1.388, 4.5, 7.112], [1.388, 1.5, 7.112], [1.388, 7.5, 7.112], [6.939, 4.5, 7.112], [6.939, 1.5, 7.112], [6.939, 7.5, 7.112]]}}], "notes_on_the_results": {"known_limit": "For monolayer SnSe on Ag(100), the barriers depend on where in the sheet its HSE06 edges are lined up. If r²SCAN+rVV10's potential is read at the face that is away from the contact, in place of the innermost atoms, the electron barrier is about 0.11 eV higher, and the hole barrier as much lower, which is 7% of the sheet's gap. Which reading is the better is untested here, so that is an uncertainty, and not a correction. Both come from the same runs of our DFT code, and differ because the contact doesn't shift the potential evenly through the sheet.", "notes": ["some of the sheet's atoms lie about a bond's length from the contact's, so mixed states may lie in its gap"]}, "run_times": ["starting structure from the learned potential PET-MAD, 2 runs (61 to 70 atoms): 39 to 50 s each on 16 vCPUs (AMD EPYC).", "r²SCAN+rVV10 relaxation in our DFT code, 2 runs (61 to 70 atoms): 214 to 389 s each on 16 vCPUs (AMD EPYC, Intel Xeon).", "r²SCAN+rVV10 single point in our DFT code (61 atoms): 377 s on 16 vCPUs (Intel Xeon).", "r²SCAN+rVV10 single points on the whole and its two parts in our DFT code, 2 runs (61 to 70 atoms): 133 to 172 s each on 16 vCPUs (AMD EPYC).", "r²SCAN+rVV10 single point in our DFT code (70 atoms): 141 s on 60 vCPUs (Intel Xeon)."]}